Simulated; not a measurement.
{"formula": "Cs2Mo3O(PO4)(P2O7)2", "space_group": "P2_1/m", "property": "relaxed structure and formation energy", "method": {"name": "r²SCAN+U (U = 2.7 eV on Mo)", "program": "dft", "known_error": "On oxides and halides with a U in our tests, it missed measured formation enthalpies by 0.03 eV per atom and volumes by 1% on average. Its competing phases and elements may have used any of our builds. Put on one zero, their energies agreed within 0.13 meV per atom in nine of ten, but about one magnetic run in fifty ended in another state."}, "notes": ["The hull is built from a list of measured and predicted phases of these elements, in the same method. Most of those were relaxed by a learned potential and then loosely by DFT, which in a few left the potential's cell as it was.", "The energies of the metals with a U, and of O₂, F₂ and Cl₂, each have a shift that is fitted to measured formation enthalpies.", "A label such as Cs1 counts that element's sites, in the structure's order.", "The formation energy is relative to bcc Cs, Mo's fitted energy, black P (measured enthalpies usually start from red P or else from white P, which lies higher) and O₂'s fitted energy.", "Our list of phases has no other structure of this formula, so none was compared.", "Its gap is called direct or indirect in the zone of the magnetic cell, which is twice as large as the crystal's primitive cell and folds its bands.", "The gap in r²SCAN+U may be too narrow, but a U on Mo or W can also open a gap in a crystal that is really a metal.", "r²SCAN+U can choose the wrong magnetic order, or give one to a crystal that really has none."], "caution": "Some of these results are doubtful; see the notes after them.", "structure": {"cell": {"a": 6.503, "b": 14.585, "c": 9.788, "beta": 105.45}, "sites": [["Cs", "2a", 0, 0, 0], ["Cs", "2e", 0.0474, 0.25, 0.3643], ["Mo", "2e", 0.3745, 0.25, 0.0335], ["Mo", "4f", 0.2818, 0.6266, 0.3569], ["P", "2e", 0.8331, 0.25, 0.9466], ["P", "4f", 0.2661, 0.1017, 0.7349], ["P", "4f", 0.4917, 0.5663, 0.7101], ["O", "2e", 0.06, 0.25, 0.0429], ["O", "2e", 0.6964, 0.25, 0.051], ["O", "2e", 0.7362, 0.25, 0.605], ["O", "4f", 0.0328, 0.0957, 0.6519], ["O", "4f", 0.2096, 0.6629, 0.1465], ["O", "4f", 0.2991, 0.1492, 0.8745], ["O", "4f", 0.3176, 0.0073, 0.3005], ["O", "4f", 0.3454, 0.5023, 0.7805], ["O", "4f", 0.3485, 0.5928, 0.567], ["O", "4f", 0.3955, 0.1363, 0.6359], ["O", "4f", 0.4341, 0.1459, 0.1934]], "relaxed_in": "r²SCAN+U (U = 2.7 eV on Mo)", "before_relaxation": {"source": "a calculated one from the Materials Project", "space_group": "P2_1/m", "cell": {"a": 6.597, "b": 14.785, "c": 9.971, "beta": 105.81}, "sites": [["Cs", "2a", 0, 0, 0], ["Cs", "2e", 0.0446, 0.25, 0.3627], ["Mo", "2e", 0.3788, 0.25, 0.0341], ["Mo", "4f", 0.2821, 0.626, 0.3554], ["P", "2e", 0.8373, 0.25, 0.9456], ["P", "4f", 0.2679, 0.1023, 0.7369], ["P", "4f", 0.4904, 0.566, 0.7104], ["O", "2e", 0.0631, 0.25, 0.0426], ["O", "2e", 0.7, 0.25, 0.0474], ["O", "2e", 0.7358, 0.25, 0.6063], ["O", "4f", 0.0347, 0.0969, 0.6554], ["O", "4f", 0.2036, 0.6627, 0.1456], ["O", "4f", 0.3045, 0.1481, 0.8767], ["O", "4f", 0.3181, 0.0079, 0.2985], ["O", "4f", 0.3436, 0.5022, 0.7784], ["O", "4f", 0.353, 0.5942, 0.5676], ["O", "4f", 0.3955, 0.1373, 0.6393], ["O", "4f", 0.4393, 0.1441, 0.191]]}}, "values": {"formation_energy_eV_per_atom": -2.419, "energy_above_hull_meV_per_atom": 6, "band_gap_eV": 0.81, "gap_is_direct": true, "least_direct_gap_eV": 0.81, "density_g_per_cm3": 3.76, "volume_Å3_per_atom": 15.43, "magnetic_order": "antiferromagnetic", "kind_of_order_is_decided_in_this_method": true, "net_moment_μB_per_formula_unit": 0.0, "dimensions_of_bonding": 3, "is_polar": false, "nearest_neighbours_Å": {"P–O": 1.49, "Mo–O": 1.85, "Cs–O": 2.92}, "neighbours": {"Cs1": "14 O at 2.92 to 3.74 Å [4 more O at 4.23 to 4.24 Å]", "Cs2": "11 O at 3.17 to 3.70 Å [4 more O at 4.07 to 4.18 Å]", "Mo1": "6 O at 2.05 to 2.14 Å [MoO₆ octahedron, angles 87 to 95°]", "Mo2": "6 O at 1.85 to 2.09 Å [MoO₆ octahedron, uneven bonds, angles 84 to 96°]", "P1, P2 and P3": "4 O at 1.49 to 1.63 Å", "O1": "1 P at 1.53 Å, 1 Mo at 2.07 Å (P–O–Mo 141°) and 3 Cs (1 at 3.17 and 2 at 3.68 Å)", "O2, O4, O6, O9 and O10": "1 P at 1.50 to 1.53 Å, 1 Mo at 2.05 to 2.10 Å (P–O–Mo 132 to 162°) and 1 Cs at 3.30 to 3.64 Å", "O3": "2 Mo at 1.85 Å (154° apart) and 1 Cs at 3.49 Å", "O5 and O7": "1 P at 1.54 Å, 1 Mo at 2.06 Å (P–O–Mo 134 to 140°) and 1 Cs at 2.92 to 3.11 Å", "O8": "2 P at 1.61 and 1.63 Å (127° apart) and 1 Cs at 3.50 Å", "O11": "1 P at 1.49 Å, 1 Mo at 2.14 Å (P–O–Mo 168°) and 2 Cs at 3.64 and 3.70 Å"}, "shortest_distances_of_other_pairs_Å": {"Mo–Mo": 3.6, "Cs–P": 3.78, "Cs–Mo": 3.94}, "lowest_mixture_of_other_formulas": [{"formula": "CsMoP2O7", "space_group": "P2_1/c", "share_of_atoms": 0.759, "formation_energy_eV_per_atom": -2.481, "structure_is_from": "the Materials Project"}, {"formula": "MoO(PO4)", "space_group": "P4/n", "share_of_atoms": 0.241, "formation_energy_eV_per_atom": -2.251, "structure_is_from": "the Materials Project"}], "energy_above_that_mixture_meV_per_atom": 6}, "notes_on_the_results": {"notes": ["DFT reaches this structure both by itself and after a learned potential has taken the relaxation's first steps. No distortion of lower symmetry was looked for, except any that an order of spins or orbitals brings, so the crystal may be unstable against one.", "Through its 6 O, Mo1 shares corners with 6 P. Through its 6 O, Mo2 shares corners with 1 Mo (Mo–O–Mo 154°) and 5 P. Through its 4 O, P1 shares corners with 4 Mo. Through their 4 O, P2 and P3 each share corners with 3 Mo and 1 P (P–O–P 127°). That count leaves out Cs.", "The relaxed crystal is itself among the listed phases, one from the Materials Project, and the Materials Project or the COD lists a sample in its space group.", "Occupations of the d shells' natural orbitals, out of 1 for each spin, with U = 2.7 eV on Mo: Mo1, majority 0.98 × 3, 0.27, 0.23 and minority 0.24, 0.21, 0.10, 0.09, 0.08; Mo2, majority 0.98, 0.70 × 2, 0.34, 0.30 and minority 0.30, 0.27, 0.16, 0.15, 0.13.", "The electrons with a U may settle in several states, and this is the lowest that a search found in this cell."]}, "run_times": {"relaxation_and_ground_state": ["The learned potential PET-MAD, first guess at the structure, which DFT may not use (58 atoms): 20 s on 4 vCPUs (AMD EPYC).", "r²SCAN+U single point, 47 runs: from 20 s (58 atoms, 12 k-points, spin-polarised) to 3.1 min (58 atoms, 48 k-points, spin-polarised) on 16 vCPUs, summing to 49 min.", "r²SCAN+U search for the lowest filling of the orbitals, 4 runs (spin-polarised, light settings): from 64 s (116 atoms, 2 k-points) to 10 min (58 atoms, 4 k-points) on 16 vCPUs (AMD EPYC), summing to 26 min.", "r²SCAN+U relaxation, 6 runs (58 atoms, spin-polarised): from 43 s (12 k-points, 2 steps) to 6.9 min (24 k-points, 13 steps) on 16 vCPUs, summing to 20 min.", "r²SCAN+U single point, 2 runs (58 atoms, spin-polarised): 15 min (12 k-points) and 20 min (24 k-points, light settings) on 16 vCPUs (AMD EPYC).", "r²SCAN+U single point with band energies, 2 runs (116 atoms, 24 k-points, spin-polarised): 4.0 min (bands at 23 k-points) and 6.8 min (bands at 57 k-points) on 16 vCPUs (AMD EPYC).", "Together these used 38 vCPU-hours."]}}